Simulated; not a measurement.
{"formula": "TlBa2FeO5", "space_group": "Cmc2_1", "property": "refractive index and optical absorption", "method": {"name": "r²SCAN+U by independent particles, moved to HSE06's gap, without excitons, local fields, phonons or spin–orbit coupling", "program": "dft", "known_error": "We have no test on magnets, and in our tests on 54 other crystals with direct gaps over 1.2 eV, it missed the refractive index measured below the gap by 3% on average."}, "notes": ["In a magnet one shift for all transitions is crude, and those within an ion's own shell, which colour many such crystals, are missing. If p, d or f levels of Tl form a band edge, spin–orbit coupling mixes them, which can brighten a weak or forbidden transition, though not one that parity forbids, and can shrink the spread between polarisations.", "The onsets share the error of HSE06's gap. In our tests on 44 magnetic insulators of 3d metals, HSE06 missed the measured gap, mostly an edge of absorption, by 0.7 eV on average, and was usually too wide.", "The remaining notes are on the crystal's structure and ground state.", "In our tests on oxides, the gap in r²SCAN with a U missed measured ones by 0.5 eV on average, and was about as often too wide as too narrow.", "r²SCAN+U can choose the wrong magnetic order, or give one to a crystal that really has none."], "structure": {"cell": {"a": 3.511, "b": 15.579, "c": 10.78}, "sites": [["Tl", "4a", 0, 0.2157, 0], ["Ba", "4a", 0, 0.1115, 0.3383], ["Ba", "4a", 0, 0.1257, 0.7096], ["Fe", "4a", 0, 0.4468, 0.5714], ["O", "4a", 0, 0.0425, -0.0004], ["O", "4a", 0, 0.2913, 0.3652], ["O", "4a", 0, 0.328, 0.6318], ["O", "4a", 0, 0.354, 0.0214], ["O", "4a", 0, 0.4976, 0.726]], "relaxed_in": "r²SCAN+U (U = 2.5 eV on Fe)", "starting_structure": "a calculated one from the Alexandria database"}, "values": {"refractive_index_at_long_wavelengths": 2.1, "electronic_permittivity": 4.42, "refractive_index_at_589_nm": 2.2, "refractive_index_at_589_nm_by_polarisation": {"along a": 2.25, "along b": 2.19, "along c": 2.15}, "birefringence_at_long_wavelengths": 0.093, "birefringence_at_589_nm": 0.101, "abbe_number": null, "onset_of_direct_absorption_at_1_per_μm_eV": 2.94, "onset_above_band_gap_eV": 0.27, "onset_of_direct_absorption_at_10_per_μm_eV": 3.57, "direct_absorption_at_589_nm_per_μm": 0, "efficiency_of_an_ideal_solar_cell_0.5_μm_thick_by_direct_absorption_percent": 5.4}, "ground_state": {"method": "r²SCAN+U", "program": "dft", "energy_above_hull_meV_per_atom": 49, "magnetic_order": "antiferromagnetic"}, "notes_on_the_results": {"notes": ["Every transition is moved up by 0.89 eV, which makes the least direct gap 2.68 eV, as in HSE06. That is also its band gap, to within 0.02 eV.", "The transition across r²SCAN+U's least direct gap is weak: its Kane energy 2|p|²/m is 0.04 eV, as a mean over polarisations (0.00 along a, 0.12 along b and 0.00 along c). The first transition at that point whose mean Kane energy is 1 eV or more lies 0.27 eV higher.", "Some polarisation reaches 1 per μm at 2.86 eV, and at 2.95 eV all of them do, a spread of 0.09 eV. By axis, it is first reached at 2.95 eV along a, 2.95 eV along b and 2.86 eV along c.", "Up to 10 eV, the mean ε₂, smoothed by 0.1 eV, has peaks of 3.4 at 5.1 eV and 3.8 at 7.8 eV.", "The mean index rises by 0.0928 from 656 to 486 nm, for an Abbe number of 12.9, which doesn't count, since the crystal absorbs at or near those wavelengths.", "Sunlight (AM1.5G) offers 4.3 mA/cm² above the band gap of 2.67 eV, of which a film 500 nm thick on a mirror, with no reflection at its front, absorbs 2.5. With only the radiative loss of a perfect absorber with that gap, a film's efficiency would be 5.4%."]}, "run_times": {"this_property": ["HSE06 single point with band energies (36 atoms, 12 k-points, bands at 7 k-points, spin-polarised): 2.1 min on 32 vCPUs (Intel Xeon).", "r²SCAN+U single point with independent-particle optics (36 atoms, 72 k-points, 36-point k-mesh for the optics, 338 bands, k·p interpolation between the k-points, spin-polarised): 8.9 min on 16 vCPUs (Intel Xeon).", "r²SCAN+U single point with independent-particle optics (36 atoms, 72 k-points, 1 k-point for the optics, 114 empty bands, spin-polarised): 2.6 min on 16 vCPUs (Intel Xeon).", "Together these used 4.2 vCPU-hours."]}}